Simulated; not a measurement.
{"reaction": "BMe3(CO) → BMe3 + CO", "what": "Loss of CO from carbonyltrimethylboron as a neutral molecule, in the gas", "ligands": {"Me": "methyl", "CO": "carbonyl"}, "about": "Each species is calculated as one uncharged molecule in vacuum, in its lowest form found, whatever its form in a real solid, liquid or vapour. Molecules are chosen to fill series, and some have never been made.", "series": ["Loss of CO from MMe3(CO) as a neutral molecule, in the gas", "Loss of L from BMe3L as a neutral molecule, in the gas", "Loss of CO from B(CO)Z3 as a neutral molecule, in the gas"], "method": {"program": "The DFT code, in Gaussian basis sets, with all electrons and scalar relativity (X2C).", "structures": "Shapes, conformers and spins were searched with the learned potential OrbMol-v2. The lowest few of each spin were then relaxed in PBE0-D3(BJ), which also gave the harmonic vibrations. That used x2c-TZVPPall on C and H, and the energies' basis on other atoms.", "energies": "Single points on those structures, each with a search for lower electronic states, in x2c-TZVPPall (quadruple zeta from K on) with added diffuse functions, and with no counterpoise correction. Open shells are unrestricted, and so is a singlet where that lowers it. Each species has the spin that is lowest in ωB97M-V, which is the main method. ωB97M(2) is a double hybrid.", "CCSD(T)": "On restricted Hartree–Fock orbitals, in x2c-TZVPPall, plus MP2's change on going to x2c-QZVPPall with added diffuse functions. Hf to Hg instead have cc-pwCVTZ-PP and cc-pwCVQZ-PP, with core potentials. The valence is correlated, with any shells just under it, and the rest is frozen. It isn't extrapolated to a complete basis.", "thermal_terms": "An ideal gas at 1 bar, of rigid rotors with PBE0-D3(BJ)'s unscaled harmonic vibrations. The entropy of modes under about 100 cm⁻¹ is damped by Grimme's formula. Only one conformer counts, so entropies and free energies of floppy molecules are rough. All the methods share these terms, and the spin–orbit shift.", "charges_and_bond_orders": "Intrinsic charges and spin populations come from the DFT code's own form of intrinsic atomic orbitals, and bond orders are Wiberg–Mayer indices in similar orbitals.", "spin_orbit_coupling": "Only degenerate radicals' first-order lowering is counted, from their PBE0 orbitals, or for a free atom from the DFT code's built-in PBE atom."}, "check_against_measurements": "On 25 measured binding enthalpies of neutral ligands (mostly CO on transition metals, and amines and ethers on group 13), ωB97M-V is off by a mean of 13 kJ/mol (12%), and misses the marks that were set beforehand. Its changes between like molecules are 52% off, and 23 of the 27 clear ones have the right sign. The other methods' mean errors are PBE0-D3(BJ) 14% (a miss), r²SCAN-D4 17% (a miss), ωB97M(2) 27% (a miss), CCSD(T) 9.9% on 18. CCSD(T)'s leaves out 2 cases with a free Cu atom or opposed spins, withheld by a rule made after this check showed that such values can be far off.", "check_of_the_search": "Of 139 random reactions that were searched again, with 2.5 times the effort and other random starts, 0 of 263 species and 2 of 32 saddles came out over 4 kJ/mol lower. The largest fall in a barrier was 41 kJ/mol (13%). The reaction enthalpies moved by a mean of 0.1 kJ/mol (0.04%). That leaves out 1 whose repeat hadn't ended.", "products_less_reactants": {"enthalpy_at_298_K_kJ_per_mol": {"ωB97M-V": 3.1, "PBE0-D3(BJ)": 32.7, "r²SCAN-D4": 35.4, "ωB97M(2)": 6.7, "CCSD(T)": 3.3}, "agreement": "The 5 values leave its sign open, as at least one is within 4 kJ/mol of zero. They span 32 kJ/mol.", "its_parts_kJ_per_mol": {"ωB97M-V electronic energy": 13.1, "spin–orbit shift": 0.0, "PBE0-D3(BJ) zero-point energy": -15.3, "heating to 298 K": 5.3}, "PBE0-D3(BJ)_entropy_at_298_K_J_per_mol_K": 165, "ωB97M-V_Gibbs_energy_at_1_bar_kJ_per_mol": {"298 K": -46, "500 K": -78, "700 K": -110}, "D3(BJ)_dispersion's_part_of_PBE0's_value_kJ_per_mol": 8.2}, "the_broken_bond_in_PBE0-D3(BJ)": {"ligand": "CO", "distances_Å": {"B–C": 1.552}, "bond_order": 0.95, "relaxed_force_constant_N_per_m": 228, "ligand's_intrinsic_charge_e": 0.38, "ligand's_Bader_charge_e": -0.19, "electronic_energy_to_part_the_unrelaxed_fragments_kJ_per_mol": 113, "their_relaxation_afterwards_kJ_per_mol": {"the rest": -71, "the ligand": 0}}, "ceilings_on_the_rate": {"method": "A rough ceiling, as no path was searched: the equilibrium constant, times the rate at which the two products would rejoin if every collision of hard spheres 5 Å across did so, and at most kT/h. A barrier to rejoining, a change of spin or the need to line up makes the real rate lower, perhaps by powers of ten. It's the forward rate alone, in the high-pressure limit, so a small molecule at a reactor's pressure can be far slower, and a surface far faster. The rates aren't checked against measurements, and an error of 10 kJ/mol changes one 8-fold at 300 °C. The methods share their entropies, whose error can be tenfold too, and isn't in the spread.", "200 °C": "In every method it's at the cap that kT/h sets, 10^13.0 per s, so the energies don't limit it.", "300 °C": "In every method it's at the cap that kT/h sets, 10^13.1 per s, so the energies don't limit it.", "400 °C": "In every method it's at the cap that kT/h sets, 10^13.1 per s, so the energies don't limit it."}, "species": [{"species": "BMe3(CO)", "name": "carbonyltrimethylboron", "formula": "C4H9BO", "spin": "singlet", "starts_relaxed": {"by the learned potential": 32, "by DFT, until clearly higher": 4}, "in_PBE0-D3(BJ)": {"bonds_to_the_centre": [{"ligand": "Me", "count": 3, "distances_Å": {"B–C": 1.631}, "bond_order": 0.91, "relaxed_force_constant_N_per_m": 253, "ligand's_intrinsic_charge_e": -0.13}, {"ligand": "CO", "count": 1, "distances_Å": {"B–C": 1.552}, "bond_order": 0.95, "relaxed_force_constant_N_per_m": 228, "ligand's_intrinsic_charge_e": 0.38}], "angles_degrees": {"C–B–C": [105, 113]}, "centre's_charge_e": {"intrinsic": 0.01, "Bader": 1.85}, "dipole_moment_D": 1.05, "highest_filled_level_eV": -8.32, "orbital_gap_eV": 7.04, "zero_point_energy_kJ_per_mol": 324.1, "entropy_at_298_K_J_per_mol_K": 355, "strongest_harmonic_infrared_bands_[cm⁻¹,km/mol]": [[1072, 22], [2218, 538], [3032, 64], [3108, 48], [3116, 97]], "atoms_Å": "B 0.000 0.000 0.000; C 1.628 -0.080 0.074; H 2.134 0.671 -0.537; H 1.896 0.116 1.116; H 2.033 -1.061 -0.185; C -0.590 1.490 0.306; H -0.349 1.705 1.351; H -0.135 2.277 -0.299; H -1.675 1.564 0.203; C -0.745 -1.178 0.847; H -0.394 -2.184 0.607; H -1.834 -1.166 0.757; H -0.506 -0.996 1.899; C -0.355 -0.282 -1.485; O -0.615 -0.487 -2.562"}}, {"species": "BMe3", "name": "trimethylborane", "formula": "C3H9B", "spin": "singlet", "starts_relaxed": {"by the learned potential": 16, "by DFT, until clearly higher": 1}, "in_PBE0-D3(BJ)": {"bonds_to_the_centre": [{"ligand": "Me", "count": 3, "distances_Å": {"B–C": 1.568}, "bond_order": 1.03, "relaxed_force_constant_N_per_m": 368, "ligand's_intrinsic_charge_e": -0.14}], "angles_degrees": {"C–B–C": [120]}, "centre's_charge_e": {"intrinsic": 0.41, "Bader": 2.01}, "dipole_moment_D": 0.0, "highest_filled_level_eV": -8.5, "orbital_gap_eV": 8.29, "zero_point_energy_kJ_per_mol": 295.4, "entropy_at_298_K_J_per_mol_K": 322, "strongest_harmonic_infrared_bands_[cm⁻¹,km/mol]": [[985, 27], [1180, 108], [1324, 262], [3081, 29], [3124, 89]], "atoms_Å": "B 0.000 0.000 0.000; C 1.081 -0.205 -1.118; H 1.787 0.635 -1.079; H 0.628 -0.141 -2.113; H 1.655 -1.131 -1.052; C -0.105 -1.022 1.185; H 0.853 -1.059 1.718; H -0.892 -0.817 1.913; H -0.245 -2.036 0.796; C -0.974 1.227 -0.068; H -1.012 1.754 0.891; H -1.993 0.848 -0.220; H -0.764 1.949 -0.860"}}, {"species": "CO", "name": "carbon monoxide", "formula": "CO", "smiles": "[C-]#[O+]", "spin": "singlet"}], "run_times": ["search over shapes, conformers and spins, with the learned potential OrbMol-v2, 3 runs (2 to 15 atoms): 11 to 51 s each on 4 vCPUs (AMD EPYC, Intel Xeon).", "PBE0-D3(BJ) relaxations and vibrations, in the DFT code, 3 runs (2 to 15 atoms): 6 to 111 s each on 4 vCPUs (AMD EPYC).", "single points in four functionals, with PBE0's charges and bond orders, in the DFT code, 3 runs (2 to 15 atoms): 9 to 90 s each on 4 vCPUs (AMD EPYC).", "CCSD(T) in a triple-zeta basis, and MP2 in a quadruple-zeta one, in the DFT code (15 atoms): 69 s on 16 vCPUs (AMD EPYC).", "CCSD(T) in a triple-zeta basis, and MP2 in a quadruple-zeta one, in the DFT code (13 atoms): 21 s on 8 vCPUs (AMD EPYC).", "CCSD(T) in a triple-zeta basis, and MP2 in a quadruple-zeta one, in the DFT code (2 atoms): 3 s on 4 vCPUs (AMD EPYC).", "PBE0-D3(BJ) single points of the two unrelaxed fragments, in the DFT code (13 atoms): 7 s on 4 vCPUs (AMD EPYC)."]}